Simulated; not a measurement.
{"formula": "MnRh3", "space_group": "Pmmn", "property": "relaxed structure and formation energy", "method": {"name": "r²SCAN", "program": "dft", "known_error": "On magnetic metals in our tests, it missed measured formation enthalpies by 0.08 eV per atom and volumes by 2% on average. Its competing phases and elements may have used any of our builds. Put on one zero, their energies agreed within 0.13 meV per atom in nine of ten, but about one magnetic run in fifty ended in another state."}, "notes": ["A learned potential took the relaxation's first steps, and DFT finished it. No distortion of lower symmetry was looked for, except any that an order of spins or orbitals brings, so the crystal may be unstable against one.", "The hull is built from a list of measured and predicted phases of these elements, in the same method. Most of those were relaxed by a learned potential and then loosely by DFT, which in a few left the potential's cell as it was.", "In our tests the cohesive energies of 22 transition metals missed by 0.4 eV per atom on average, and a compound carries its elements' errors in proportion.", "The states at the Fermi level are averaged over about 0.1 eV.", "A label such as Rh1 counts that element's sites, in the structure's order.", "The formation energy is relative to antiferromagnetic δ-Mn (lower in r²SCAN than its usual form) and fcc Rh.", "r²SCAN can give a metal moments that are too large, or that the real one lacks, and can choose the wrong order."], "structure": {"origin_choice": 2, "cell": {"a": 4.357, "b": 5.407, "c": 4.672}, "sites": [["Mn", "2a", 0.25, 0.25, 0.1683], ["Rh", "2b", 0.25, 0.75, 0.1664], ["Rh", "4e", 0.25, 0.0004, 0.6665]], "relaxed_in": "r²SCAN", "before_relaxation": {"source": "a calculated one from the Alexandria database", "space_group": "Pmmn", "origin_choice": 2, "cell": {"a": 4.339, "b": 5.455, "c": 4.699}, "sites": [["Mn", "2a", 0.25, 0.25, 0.1729], ["Rh", "2b", 0.25, 0.75, 0.1637], ["Rh", "4e", 0.25, 0.0002, 0.67]]}}, "values": {"formation_energy_eV_per_atom": -0.195, "energy_above_hull_meV_per_atom": 31, "cohesive_energy_eV_per_atom": 5.08, "band_gap_eV": 0.0, "states_at_fermi_level_per_eV_per_atom": 1.25, "unenhanced_sommerfeld_coefficient_mJ_per_K2_per_mol_of_atoms": 2.96, "density_g_per_cm3": 10.97, "volume_Å3_per_atom": 13.76, "magnetic_order": "antiferromagnetic", "kind_of_order_is_decided_in_this_method": true, "net_moment_μB_per_formula_unit": 0.0, "dimensions_of_bonding": 3, "is_polar": false, "nearest_neighbours_Å": {"Mn–Rh": 2.68, "Rh–Rh": 2.68}, "neighbours": {"Mn": "12 Rh at 2.68 to 2.71 Å [anticuboctahedron]", "Rh1": "8 Rh (4 at 2.68 and 4 at 2.70 Å) and 4 Mn (2 at 2.68 and 2 at 2.70 Å) [anticuboctahedron]", "Rh2": "8 Rh (4 at 2.68, 3 at 2.70 and 1 at 2.71 Å) and 4 Mn (2 at 2.68, 1 at 2.69 and 1 at 2.71 Å) [anticuboctahedron]"}, "shortest_distances_of_other_pairs_Å": {"Mn–Mn": 3.81}, "lowest_mixture_of_other_formulas": [{"formula": "MnRh7", "space_group": "Fm-3m", "share_of_atoms": 0.667, "formation_energy_eV_per_atom": -0.129, "structure_is_by_analogy": true}, {"formula": "MnRh", "space_group": "Pm-3m", "share_of_atoms": 0.333, "formation_energy_eV_per_atom": -0.42, "structure_is_from": "the Materials Project"}], "energy_above_that_mixture_meV_per_atom": 31}, "notes_on_the_results": {"notes": ["Another structure of this formula, one built by analogy with a form of CrRh₃, in space group Pm-3m, lies 25 meV per atom below the crystal. That structure has a formation energy of −0.220 eV per atom and 13.8 Å³ per atom, and is listed with 4 atoms in its primitive cell. On its own mesh of k-points, that structure's gap is zero in r²SCAN."]}, "run_times": {"relaxation_and_ground_state": ["The learned potential PET-OMat, first guess at the structure, which DFT may not use (8 atoms): 11 s on 4 vCPUs (AMD EPYC).", "r²SCAN single point, 5 runs (8 atoms, spin-polarised): from 19 s (96 k-points) to 33 s (300 k-points, light settings) on 4 vCPUs (Intel Xeon), summing to 2.0 min.", "r²SCAN single point, 12 runs (spin-polarised): from 8 s (16 atoms, 144 k-points, light settings) to 66 s (16 atoms, 448 k-points) on 16 vCPUs, summing to 4.3 min.", "r²SCAN relaxation, 3 runs (spin-polarised): from 21 s (16 atoms, 180 k-points, 5 steps) to 43 s (16 atoms, 180 k-points, 6 steps) on 16 vCPUs (Intel Xeon), summing to 88 s.", "r²SCAN single point with band energies (16 atoms, 448 k-points, bands at 195 k-points, spin-polarised): 77 s on 16 vCPUs (Intel Xeon).", "Together these used 2.0 vCPU-hours."]}}